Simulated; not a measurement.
{"formula": "Ba3Sc2UO9", "space_group": "P-3m1", "property": "orbital make-up of the electronic states", "method": {"name": "r²SCAN, with Löwdin's projections of the states", "program": "our DFT code", "known_error": "In our tests on 61 crystals, our DFT code and VASP agreed within 0.05 eV on a centre and 1 point on a share nine times in ten, but another choice of orbitals often changes a share by 10 to 60% of itself, and typically moves a centre by 0.1 eV, or by 0.3 for an early metal's d and 0.7 for a metal's p."}, "notes": ["Our DFT code projects the states on free atoms' orbitals, made orthogonal by Löwdin's method, and our own script averages over energy, so counts and shares are approximate.", "A shell's centre is the mean energy of the middle 80% of its filled states, over all its element's atoms, and its marks are the means around their 10% and 90% points. Its count includes its share of the bonds, so a formally empty shell has one too.", "What a shell has below the lowest energy that is counted, as in the 2s bands of N, O and F, is left out, so its count can be short.", "Energies are from the valence-band top, and states are counted down to −12 eV, or −17 for Ba 5p. A shell may have gaps between its marks, so its centre is a mean and needn't be a level. Weight in a distant band can pull a mark far out, and the centre too.", "In reality the 5f states of U are much changed by spin–orbit coupling and by correlation, which are left out, so their figures are only a rough guide.", "The shares of the highest filled and the lowest empty state are means over any states that are degenerate with them. Those within 0.3 eV can differ, since a flatter band nearby can outweigh that state.", "The rest of the states lies in shells that aren't named, such as most elements' outer s, or in no orbital, as between the atoms. Most metals' empty p shells aren't projected on, so their neighbours' counts and shares take in part of that weight.", "The empty d shell of Ba is projected on for the shares, and not for the counts.", "The d shells of Ba, Sc and U are wide enough to take in part of the neighbours' states, so their weight in the filled states can be too high.", "These states are calculated without spin–orbit coupling, which would split Ba 5p.", "The remaining notes are on the crystal's structure and ground state.", "Where empty 5f levels set the gap, that in r²SCAN can be far narrower than a hybrid functional's, and we haven't tested it against measurement.", "With spin–orbit coupling a gap in r²SCAN is usually too narrow, so it needn't be nearer the real one than the gap without."], "structure": {"cell": {"a": 5.942, "c": 7.336}, "sites": [["Ba", "1a", 0, 0, 0], ["Ba", "2d", "1/3", "2/3", 0.314], ["Sc", "2d", "1/3", "2/3", 0.8486], ["U", "1b", 0, 0, 0.5], ["O", "3e", 0.5, 0, 0], ["O", "6i", 0.1647, 0.8353, 0.6643]], "relaxed_in": "r²SCAN", "starting_structure": "a calculated one, made by putting other elements into a structure from the Materials Project or the Crystallography Open Database and relaxing it with the learned potential PET-OMat"}, "values": {"filled_shells": {"Ba 5p": {"electrons_per_atom": 5.9, "centre_eV": -10.89, "lower_mark_eV": -11.1, "upper_mark_eV": -10.1}, "Sc 3d": {"electrons_per_atom": 1.3, "centre_eV": -2.15, "lower_mark_eV": -3.9, "upper_mark_eV": -1.1}, "U 6d": {"electrons_per_atom": 1.9, "centre_eV": -3.34, "lower_mark_eV": -6.4, "upper_mark_eV": -2.5}, "U 5f": {"electrons_per_atom": 2.5, "centre_eV": -2.17, "lower_mark_eV": -2.8, "upper_mark_eV": -0.9}, "O 2p": {"electrons_per_atom": 4.9, "centre_eV": -1.86, "lower_mark_eV": -3.5, "upper_mark_eV": -0.5}}, "shares_within_0.3_eV_of_the_valence_band_top_percent": {"O 2p": 93, "Ba 5d": 2, "U 5f": 1, "Sc 3d": 1, "the rest": 3}, "shares_within_0.3_eV_of_the_conduction_band_bottom_percent": {"U 5f": 98, "Ba 5d": 1, "the rest": 1}, "shares_of_the_highest_filled_state_percent": {"O 2p": 93, "U 5f": 2, "Ba 5d": 1, "the rest": 4}, "shares_of_the_lowest_empty_state_percent": {"U 5f": 98, "Ba 5d": 1}}, "ground_state": {"method": "r²SCAN", "program": "our DFT code", "energy_above_hull_meV_per_atom": 0, "magnetic_order": "none"}, "notes_on_the_results": {"notes": ["The highest energy at which Ba 5p holds most of the states is −10.59 eV, and the next band begins 6.55 eV above that."]}, "run_times": {"this_property": ["Our DFT code, r²SCAN single point with density of states, 2 runs (15 atoms, 100 k-points, 968-point k-mesh for the density of states): 23 to 32 s each on 16 vCPUs (Intel Xeon).", "Of these, the runs added for the analysis of the shells (methods run: r²SCAN) used 6.1 vCPU-minutes.", "Of these, the runs added for the analysis of the band edges (methods run: r²SCAN) used 8.5 vCPU-minutes.", "A calculation may also rest on runs that weren't added for it."]}}